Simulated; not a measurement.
{"what": "The least recoil energy that knocks CuO off a surface, as in sputtering and in the ion step of plasma atomic layer etching", "surface": "bare Cu(111), then modified (added O: 4 in the cell, or 6.1 per nm²)", "kick": "It's given to the group CuO, led by its Cu, with ligands that it shared with its neighbours, along the outward normal. All its atoms get the same velocity, whereas a real collision usually hits one. Of a recoil of the Cu alone, only 80% would be the motion of the group as a whole, so its threshold could be quite different.", "series": "Other records change the material, its ending, the modifier, its coverage, the kicked atoms or the angle.", "method": "Born–Oppenheimer molecular dynamics in plane-wave PAW DFT, with r²SCAN in VASP, a cutoff of 400 eV and no dipole correction. It has a shifted 2×2 mesh, Gaussian smearing of 0.2 eV, whose free energy it follows, and the PAW files Cu and O.", "search": "The kicked atoms are given one common velocity, and the rest start still, at 0 K. Velocity Verlet moves them on VASP's forces, with no thermostat and a time step that keeps each move under about 0.1 Å. As bonds stretch, the electrons are solved again from spin-polarised starts, and a lower state is taken. A trial near the threshold then goes back to about where that state became the lower. The energy that it still gains is added to the outward motion of the kicked atoms and their ligands. A trial ends once the leading atom has turned back, or has come clear, with whatever it carries, by 2.5 Å more than the covalent radii's sum and at least 4 Å, or by 0.8 Å less once it's over the whole slab and pulled by under 0.2 eV/Å. One that does neither in 1.6 ps or 700 steps, or that nears the slab's next image, counts as not leaving. One that is clear counts as leaving if it has energy to spare. That is its kinetic energy along the normal, less the binding that remains and the numerical drift of the total energy, of which a hot molecule, or one with atoms that weren't kicked, is charged only its rise's share. The binding comes from the slab and the fragment calculated apart, each neutral and as it stands. Kicks are tried until one that takes it off and one that doesn't lie within 6%. That assumes that a stronger kick never does less, which can fail where the atom runs into others or can take them with it. Where that seemed likely, a weaker kick was tried too.", "limits": "This is one site and one direction, and counts only the first flight. What leaves is taken to be neutral, and the electrons stay in their lowest state that was found. Their total spin is free to change, which a real flight may be too quick for, and would then cost more. There are no vibrations, which would spread the threshold, and no spin–orbit coupling, which would lower it for a heavy open-shell atom. It isn't the ion energy at which sputtering begins, since an ion passes on only part of its energy, and that has to be turned outwards.", "check_against_measurements": "Three thresholds in r²SCAN were checked against electron-beam damage. A threshold's largest part is the energy to free an atom, which was checked by 24 elements' cohesive energies, without zero-point or spin–orbit terms. In r²SCAN those are a mean of 0.36 eV (6%) off, and the differences between elements 0.51 eV (25%), of which 94% have the right sign. The three thresholds meet the marks that were set beforehand, but those differences miss theirs, of 20%, so a comparison between elemental solids is rough. Cu's own cohesive energy is 3.86 eV, 10.7% over the measured one (Kittel, 2005). Its bonds to other elements weren't checked.", "slab": "Cu₆₀O₄, over 66 Å². The slab was cut from the bulk crystal, with 5 atomic layers. The lowest 2 are held at the bulk's places. The modified layer is the lowest, in r²SCAN+rVV10 in our DFT code, of those that learned potentials proposed after 7,297 trial structures. A plasma leaves a layer that is less ordered, and often thicker. Its lattice is r²SCAN+rVV10's, from our DFT code. Its free atoms were relaxed in r²SCAN in VASP, to a largest force of 0.04 eV/Å.", "threshold_in_r²SCAN": {"eV": 7.61, "between_eV": [7.557, 7.654], "found": "as the middle of those two kicks, to within 0.6%", "the_Cu_leaves_just_above_it_as": "CuO", "ratio_to_the_frozen_removal_energy": 1.27, "note": "After a kick of 7.557 eV, CuO turns back, with any bonds to the slab stretched far or broken. It then still has 0.7 eV of sideways motion, and wasn't followed further, so it might bounce off, and a kick under this threshold remove it in the end."}, "the_kicked_atoms": {"about": "In r²SCAN, before the kick. Bonds are judged by distance, up to 1.25 times the covalent radii's sum, but none is counted between a compound's cations, and only one for an H on a non-metal. Bader's charges scatter by about 0.1 e between like atoms.", "kicked_mass_Da": 79.5, "depth_of_the_Cu_under_the_highest_atom_Å": 1.13, "bonds_to_the_rest_Å": {"Cu–Cu": [2.45, 2.47, 2.48, 2.52, 2.53, 2.57, 2.57, 2.59, 2.6], "O–Cu": [1.87, 1.87]}, "bonds_within_the_group_Å": {"Cu–O": [1.87]}, "Bader_charges_e": {"the_kicked_Cu": 0.29, "the_whole_group": -0.64, "mean_of_the_atoms_that_hold_it": {"Cu": 0.2}}}, "frozen_removal_energy": {"about": "The energy to take the kicked atoms far away with every atom frozen, theirs and the slab's, as single points on the r²SCAN structure. The slab and the free atoms are each neutral, and each the lowest that a few starting spins led to. The other methods start from r²SCAN's electronic states, and only rVV10 has long-range dispersion. Nothing relaxes, so it's more than a desorption energy.", "eV": {"r²SCAN": 6.01, "r²SCAN+rVV10": 6.38, "PBEsol": 6.39, "RPBE": 4.38}, "the_methods": "agree that it costs energy", "spread_eV": 2.01, "spread_%_of_r²SCAN's": 33.5, "moments_in_r²SCAN_μB": {"free CuO": 1, "the slab that is left": 0.0}}, "trials_in_r²SCAN": [{"kick_eV": 7.163, "outcome": "the Cu turned back", "after_fs": 240, "steps_calculated": 88, "highest_rise_of_the_group's_centre_Å": 3.73, "gained_by_changes_of_spin_state_eV": 0.01, "drift_of_the_total_energy_%_of_the_kick": 1.9}, {"kick_eV": 7.557, "outcome": "the Cu turned back, while still moving fast sideways", "after_fs": 323, "steps_calculated": 119, "highest_rise_of_the_group's_centre_Å": 4.34, "gained_by_changes_of_spin_state_eV": 0.01, "drift_of_the_total_energy_%_of_the_kick": 0.4}, {"kick_eV": 7.654, "outcome": "CuO leaves", "after_fs": 227, "steps_calculated": 86, "highest_rise_of_the_group's_centre_Å": 4.5, "kinetic_energy_along_the_normal_eV": 0.2, "binding_that_remains_eV": 0.1, "spare_eV": 0.01, "gained_by_changes_of_spin_state_eV": 0.01, "drift_of_the_total_energy_%_of_the_kick": 1.1}, {"kick_eV": 8.179, "outcome": "CuO leaves", "after_fs": 164, "steps_calculated": 75, "highest_rise_of_the_group's_centre_Å": 4.28, "kinetic_energy_along_the_normal_eV": 0.89, "binding_that_remains_eV": 0.11, "spare_eV": 0.72, "gained_by_changes_of_spin_state_eV": 0.03, "drift_of_the_total_energy_%_of_the_kick": 1.1}, {"kick_eV": 8.711, "outcome": "CuO leaves", "after_fs": 150, "steps_calculated": 73, "highest_rise_of_the_group's_centre_Å": 4.25, "kinetic_energy_along_the_normal_eV": 1.21, "binding_that_remains_eV": 0.14, "spare_eV": 1.02, "gained_by_changes_of_spin_state_eV": 0.03, "drift_of_the_total_energy_%_of_the_kick": 0.8}], "the_slowest_flight_that_left": {"about": "In r²SCAN, after the kick of 7.654 eV. The rise, the kinetic energy and the pull are along the normal, for the centre of mass of the kicked atoms with any ligands that hung on them, less any that have broken away. Their moment is that within the PAW spheres, which hold only part of it.", "columns": ["fs", "rise_Å", "kinetic_energy_eV", "the_cell's_potential_energy_eV", "pull_back_eV_per_Å", "moment_μB"], "rows": [[13.5, 0.56, 6.49, 1.01, 3.07, 0.0], [26.33, 1.04, 4.97, 1.82, 3.28, 0.0], [42.09, 1.54, 3.33, 2.07, 3.36, 0.0], [61.57, 2.04, 2.61, 3.36, -2.84, 0.0], [80.65, 2.57, 3.35, 3.42, 2.17, 0.0], [98.5, 3.03, 2.04, 4.34, 2.78, 0.0], [125.3, 3.52, 0.95, 5.6, 1.98, 0.45], [165.8, 4.0, 0.38, 6.16, 0.58, 0.79]], "hardest_pull_eV_per_Å": 3.43, "at_a_rise_of_Å": 1.47, "as_CuO_comes_clear": {"angle_from_the_normal_deg": 56, "kinetic_energy_of_its_sideways_motion_eV": 0.45, "kinetic_energy_of_its_rotation_and_vibration_eV": 0.06, "kinetic_energy_of_the_slab_eV": 0.43, "largest_move_of_an_atom_of_the_slab_Å": 0.43}}, "tests_of_the_method": {"The frozen removal energy in r²SCAN on a shifted 4×4 mesh": {"eV": 6.03, "difference_eV": 0.02, "difference_%": 0.4}}, "structure": {"about": "In Å, with atoms counted from 0.", "cell": [[8.721, 0.0, 0.0], [-4.36, 7.553, 0.0], [0.0, 0.0, 23.4]], "symbols": ["Cu", "Cu", "Cu", "Cu", "Cu", "Cu", "Cu", "Cu", "Cu", "Cu", "Cu", "Cu", "Cu", "Cu", "Cu", "Cu", "Cu", "Cu", "Cu", "Cu", "Cu", "Cu", "Cu", "Cu", "Cu", "Cu", "Cu", "Cu", "Cu", "Cu", "Cu", "Cu", "Cu", "Cu", "Cu", "Cu", "Cu", "Cu", "Cu", "Cu", "Cu", "Cu", "Cu", "Cu", "Cu", "Cu", "Cu", "Cu", "Cu", "Cu", "Cu", "Cu", "Cu", "Cu", "Cu", "Cu", "Cu", "Cu", "Cu", "Cu", "O", "O", "O", "O"], "positions": [[-1.454, 2.518, 2.0], [-1.454, 5.035, 2.0], [-3.634, 6.294, 2.0], [0.727, 1.259, 2.0], [0.727, 3.776, 2.0], [2.907, 0.0, 2.0], [2.907, 2.518, 2.0], [2.907, 5.035, 2.0], [0.727, 6.294, 2.0], [5.087, 1.259, 2.0], [5.087, 3.776, 2.0], [7.267, 0.0, 2.0], [-0.727, 1.259, 4.056], [-0.727, 3.776, 4.056], [-2.907, 5.035, 4.056], [1.454, 0.0, 4.056], [1.454, 2.518, 4.056], [-0.727, 6.294, 4.056], [3.634, 1.259, 4.056], [3.634, 3.776, 4.056], [1.454, 5.035, 4.056], [5.814, 0.0, 4.056], [5.814, 2.518, 4.056], [3.634, 6.294, 4.056], [-0.002, -0.004, 6.132], [-0.004, 2.511, 6.132], [-2.184, 3.775, 6.131], [-2.182, 6.291, 6.135], [2.181, 1.255, 6.131], [-0.003, 5.032, 6.132], [4.357, -0.002, 6.131], [4.359, 2.514, 6.135], [2.179, 3.772, 6.132], [2.177, 6.288, 6.132], [6.538, 1.255, 6.132], [4.361, 5.031, 6.131], [-3.647, 6.283, 8.194], [0.734, 1.25, 8.211], [-1.464, 2.52, 8.211], [-1.456, 5.018, 8.195], [2.899, -0.014, 8.202], [0.723, 3.77, 8.185], [0.716, 6.296, 8.212], [5.085, 1.242, 8.194], [2.893, 2.507, 8.194], [2.914, 5.027, 8.211], [7.263, -0.007, 8.185], [5.079, 3.763, 8.202], [-2.947, 4.967, 10.229], [1.42, 0.018, 10.299], [-0.725, 1.263, 10.247], [-0.773, 3.748, 10.304], [-0.696, 6.274, 10.299], [1.451, 2.464, 10.304], [1.455, 5.039, 10.247], [5.768, -0.029, 10.304], [3.594, 1.191, 10.229], [3.6, 3.794, 10.298], [3.631, 6.24, 10.304], [5.845, 2.498, 10.298], [2.908, 7.556, 11.424], [-2.214, 6.238, 11.385], [4.327, 2.461, 11.384], [0.728, 3.78, 11.424]], "held_atoms": [0, 1, 2, 3, 4, 5, 6, 7, 8, 9, 10, 11, 12, 13, 14, 15, 16, 17, 18, 19, 20, 21, 22, 23], "kicked_atoms": [49, 61], "direction_of_the_kick": [0, 0, 1], "moves_of_over_0.2_Å_by_the_end_of_the_trial_at_7.654_eV": {"Cu 36": [-0.04, 0.01, 0.26], "Cu 39": [-0.11, 0.01, 0.22], "Cu 48": [0.01, 0.25, 0.35], "Cu 49": [0.46, -1.68, 4.94], "Cu 51": [-0.01, 0.06, 0.23], "Cu 54": [-0.1, 0.03, 0.23], "Cu 59": [0.06, 0.16, 0.13], "O 61": [-0.79, 0.57, 2.75], "O 63": [0.05, -0.15, 0.13]}}, "run_times": ["r²SCAN relaxation in VASP (64 atoms): 1,570 s on 32 vCPUs (AMD EPYC).", "single point in VASP (r²SCAN), 7 runs (62 to 64 atoms): 359 to 1,523 s each on 32 vCPUs (AMD EPYC, Intel Xeon).", "single points of a free atom or molecule in VASP, in several spin states (r²SCAN), 4 runs (2 atoms): 104 to 158 s each on 16 vCPUs (AMD EPYC).", "a leg of a r²SCAN trajectory in VASP, 18 runs (64 atoms): 1,259 to 9,775 s each on 32 vCPUs (AMD EPYC, Intel Xeon).", "single points in VASP (r²SCAN, r²SCAN+rVV10, PBEsol, RPBE), 2 runs (62 to 64 atoms): 534 to 794 s each on 32 vCPUs (Intel Xeon).", "single points of a free atom or molecule in VASP, in several spin states (r²SCAN, r²SCAN+rVV10, PBEsol, RPBE) (2 atoms): 154 s on 16 vCPUs (AMD EPYC).", "r²SCAN single point in VASP, with Bader's charges by critic2 (64 atoms): 392 s on 32 vCPUs (AMD EPYC)."]}